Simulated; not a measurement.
{"formula": "LiCrSnF6", "space_group": "P312", "property": "orbital make-up of the electronic states", "method": {"name": "r²SCAN+U (U = 1 eV on Cr), with Löwdin's projections of the states", "program": "our DFT code", "known_error": "In our tests on eleven compounds of Cr to Ni, VASP's U, which acts on other orbitals than our DFT code's, gave the d states 1 to 9 points more of the valence edge, in one made the lowest empty state another band's, and moved the d states' centre up by up to 0.4 eV and the anion's p down by up to 0.6 in the five where those were compared, while another choice of orbitals often changes a share by 10 to 60% of itself."}, "notes": ["Our DFT code projects the states on free atoms' orbitals, made orthogonal by Löwdin's method, and our own script averages over energy, so counts and shares are approximate.", "A shell's centre is the mean energy of the middle 80% of its filled states, over all its element's atoms, and its marks are the means around their 10% and 90% points. Its count includes its share of the bonds, so a formally empty shell has one too.", "What a shell has below the lowest energy that is counted, as in the 2s bands of N, O and F, is left out, so its count can be short.", "Energies are from the valence-band top, and states are counted down to −12 eV, or −17 for Sn 5s. A shell may have gaps between its marks, so its centre is a mean and needn't be a level. Weight in a distant band can pull a mark far out, and the centre too.", "The U lowers the filled states of the shell that it acts on and raises the empty ones, so these figures depend on its size.", "The shares of the highest filled and the lowest empty state are means over any states that are degenerate with them. Those within 0.3 eV can differ, since a flatter band nearby can outweigh that state.", "The rest of the states lies in shells that aren't named, such as most elements' outer s, or in no orbital, as between the atoms. Most metals' empty p shells aren't projected on, so their neighbours' counts and shares take in part of that weight.", "These states are calculated without spin–orbit coupling, which would split Sn 5p.", "The remaining notes are on the crystal's structure and ground state.", "In our tests on five chlorides and bromides, the gap in r²SCAN with a U was up to 1.5 eV too narrow. We have tested no fluoride, whose gap may be several eV too narrow.", "r²SCAN+U can choose the wrong magnetic order, or give one to a crystal that really has none."], "caution": "The crystal's structure or ground state is in some doubt; see the notes after the results.", "values": {"filled_shells": {"Cr 3d": {"electrons_per_atom": 3.9, "centre_eV": -2.7, "lower_mark_eV": -5.8, "upper_mark_eV": -0.7}, "Sn 5s": {"electrons_per_atom": 1.9, "centre_eV": -3.35, "lower_mark_eV": -7.2, "upper_mark_eV": -0.4}, "Sn 5p": {"electrons_per_atom": 0.6, "centre_eV": -5.17, "lower_mark_eV": -6.0, "upper_mark_eV": -3.2}, "F 2p": {"electrons_per_atom": 5.6, "centre_eV": -4.42, "lower_mark_eV": -5.9, "upper_mark_eV": -3.0}}, "shares_within_0.3_eV_of_the_valence_band_top_percent": {"F 2p": 39, "Cr 3d": 30, "Sn 5s": 27, "the rest": 4}, "shares_within_0.3_eV_of_the_conduction_band_bottom_percent": {"Cr 3d": 67, "F 2p": 13, "Sn 5p": 11, "the rest": 9}, "shares_of_the_highest_filled_state_percent": {"F 2p": 40, "Cr 3d": 29, "Sn 5s": 28, "the rest": 3}, "shares_of_the_lowest_empty_state_percent": {"Cr 3d": 66, "Sn 5p": 15, "F 2p": 10, "the rest": 10}, "other_spins_edge_below_the_valence_band_top_eV": 0.37, "other_spins_edge_above_the_conduction_band_bottom_eV": 0.93, "top_and_bottom_have_opposite_spins": false}, "structure": {"cell": {"a": 5.161, "c": 5.166}, "sites": [["Li", "1a", 0, 0, 0], ["Cr", "1c", "1/3", "2/3", 0], ["Sn", "1f", "2/3", "1/3", 0.5], ["F", "6l", 0.0384, 0.3487, 0.7915]], "relaxed_in": "r²SCAN+U (U = 1 eV on Cr)", "starting_structure": "a calculated one from the Alexandria database"}, "ground_state": {"method": "r²SCAN+U", "program": "our DFT code", "energy_above_hull_meV_per_atom": 24, "magnetic_order": "ferromagnetic", "kind_of_order_is_decided_in_this_method": false}, "notes_on_the_results": {"notes": ["The remaining notes are on the crystal's structure and ground state.", "The magnetic order is undecided, since the lowest states are too close to rank with confidence.", "The gap depends on the order: in r²SCAN+U and on the same k-points, another state, with opposed spins and no net moment, has a gap that is 0.34 eV wider."]}, "run_times": {"this_property": ["Our DFT code, r²SCAN+U single point with density of states (9 atoms, 180 k-points, 1,859-point k-mesh for the density of states, spin-polarised): 32 s on 16 vCPUs (Intel Xeon)."]}}